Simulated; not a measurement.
{"material": "amorphous La₀.₉Lu₀.₁O₀.₉₁N₀.₃₉ on GaP", "family": "amorphous insulators on silicon, germanium and other cubic channels", "design": {"channel": "GaP", "host": "La", "guest": "Lu", "share": 0.1, "nitrogen": 0.3}, "what": "one periodic stack of amorphous La₀.₉Lu₀.₁O₀.₉₁N₀.₃₉ and GaP(001), with two interfaces", "formula": "Ga48La43Lu5N22O51P40", "method": "A stack is periodic, with two abrupt interfaces on GaP(001), and has no native oxide, interlayer, hydrogen or fixed charge. Both of the channel's faces end in Ga. The insulator has just enough extra anions to take the electrons of the faces' cut bonds. The insulator was melted and quenched between the faces by the learned potential PET-MAD, with every mass set to 25 u, under restraints that keep the channel whole, its back bonds free of anions, the anions apart and the film unpolarised. Then r²SCAN relaxed it for up to about eight steps at one k-point, with the channel's inner planes held, and lined up the two sides by the potentials at their atoms. The insulator's edges are medians over 6 cells of the glass alone, which PET-MAD quenched and r²SCAN relaxed. They are from PBE0 with 1/ε∞ of exact exchange, in one snapshot of PET-MAD's zero-point and 300 K vibrations. The channel's edges are HSE06's at r²SCAN's lattice, with the valence edge raised as spin–orbit coupling raises r²SCAN's. The code is our DFT code, but for the channel's lattice and spin–orbit shift and the glass's ε∞, which are VASP's.", "check_against_measurements": {"summary": "This method failed its check, against internal photoemission from one group on 12 channels and photoemission from seven groups on silicon. Between channels, a change in the insulator's conduction edge over the channel's valence edge was 0.68 eV off (root mean square), where 0.5 was allowed and predicting no change gives 0.70. A change of insulator was 0.69 eV off for electrons, against 0.64, and 0.87 for holes, against 0.92. Without silica, both were about twice as far off as predicting no change. Against internal photoemission, the conduction edges of insulators other than silica lay 0.5 eV too low on silicon, on average, and 0.5 eV too high on germanium. Barriers for holes were 0.7 eV too high on average, and Al₂O₃'s and HfO₂'s on silicon 0.9 to 2.3 eV too high. Nine of the alloy channels weren't compared, SiGe among them. The channel's gap, which the barrier for electrons subtracts, is unchecked, as are the density, the permittivity and the bonds.", "properties": {}}, "caveats": ["The potential feels no long-range field, and it sets where the ions near the interface end up, and so the interface's dipole. Melting eight pairs again in r²SCAN moved their mean barriers by up to 0.7 eV, and the standard errors leave that out.", "A stack has a gap if r²SCAN gives it over 0.3 eV at its one k-point. The others are averaged in, and the mean is unsound if they are the majority.", "By our own rule, a cell is partly crystallised if its cations' strongest Bragg peak is over half a perfect crystal's. Glassy ones have 0.15 to 0.4 of it, and some lie between.", "The hybrid's gaps of these glasses can miss those of real films by about 2 eV either way. Silica's is 9.9 eV against a measured 8.9 (Afanas'ev and Stesmans, 2000)."], "this_stack": {"electron_barrier_ev": 0.338, "hole_barrier_ev": 0.547, "r2scan_gap_at_one_k_point_ev": 2.021}, "mean_of_all_stacks": {"electron_barrier_ev": 0.329, "hole_barrier_ev": 0.557, "percent_with_a_gap": 100.0}, "partly_crystallised": false, "strongest_bragg_peak_of_the_cations": 0.321, "mean_atom_of_the_channel_faces": {"bonds_to_insulator_anions": 1.938, "bonds_to_insulator_cations": 0.0, "bonds_along_the_face": 0.0, "share_with_under_four_bonds": 0.062}, "largest_force_left_ev_angstrom": 0.559, "quench_ps": 14.1, "structure_from_learned_potential": {"lattice_angstrom": [[10.9, 0.0, 0.0], [0.0, 10.9, 0.0], [0.0, 0.0, 34.273]], "sites_fractional": [["Ga", 0.0254, 0.0145, 0.3977], ["Ga", 0.2421, 0.2308, 0.3979], ["Ga", 0.9631, 0.4539, 0.4057], ["Ga", 0.2917, 0.7839, 0.3961], ["Ga", 0.5219, 0.0098, 0.3944], ["Ga", 0.7407, 0.229, 0.398], ["Ga", 0.4688, 0.4557, 0.4018], ["Ga", 0.8051, 0.8075, 0.3962], ["P", 0.1182, 0.3701, 0.3606], ["P", 0.3801, 0.124, 0.3572], ["P", 0.1396, 0.8789, 0.3578], ["P", 0.3794, 0.618, 0.3616], ["P", 0.6201, 0.3689, 0.3604], ["P", 0.8823, 0.1242, 0.3571], ["P", 0.6372, 0.8742, 0.357], ["P", 0.8805, 0.6237, 0.3645], ["Ga", 0.0008, 0.2514, 0.3178], ["Ga", 0.2548, 0.0035, 0.3169], ["Ga", 0.0047, 0.7475, 0.3203], ["Ga", 0.2445, 0.4988, 0.3201], ["Ga", 0.5001, 0.2512, 0.3177], ["Ga", 0.7556, 0.004, 0.3172], ["Ga", 0.5037, 0.7471, 0.3188], ["Ga", 0.7486, 0.5031, 0.3213], ["P", 0.125, 0.125, 0.2783], ["P", 0.375, 0.375, 0.2783], ["P", 0.125, 0.625, 0.2783], ["P", 0.375, 0.875, 0.2783], ["P", 0.625, 0.125, 0.2783], ["P", 0.875, 0.375, 0.2783], ["P", 0.625, 0.625, 0.2783], ["P", 0.875, 0.875, 0.2783], ["Ga", 0.0, 0.0, 0.2385], ["Ga", 0.25, 0.25, 0.2385], ["Ga", 0.0, 0.5, 0.2385], ["Ga", 0.25, 0.75, 0.2385], ["Ga", 0.5, 0.0, 0.2385], ["Ga", 0.75, 0.25, 0.2385], ["Ga", 0.5, 0.5, 0.2385], ["Ga", 0.75, 0.75, 0.2385], ["P", 0.125, 0.375, 0.1988], ["P", 0.375, 0.125, 0.1988], ["P", 0.125, 0.875, 0.1988], ["P", 0.375, 0.625, 0.1988], ["P", 0.625, 0.375, 0.1988], ["P", 0.875, 0.125, 0.1988], ["P", 0.625, 0.875, 0.1988], ["P", 0.875, 0.625, 0.1988], ["Ga", 0.0, 0.25, 0.159], ["Ga", 0.25, 0.0, 0.159], ["Ga", 0.0, 0.75, 0.159], ["Ga", 0.25, 0.5, 0.159], ["Ga", 0.5, 0.25, 0.159], ["Ga", 0.75, 0.0, 0.159], ["Ga", 0.5, 0.75, 0.159], ["Ga", 0.75, 0.5, 0.159], ["P", 0.125, 0.125, 0.1193], ["P", 0.375, 0.375, 0.1193], ["P", 0.125, 0.625, 0.1193], ["P", 0.375, 0.875, 0.1193], ["P", 0.625, 0.125, 0.1193], ["P", 0.875, 0.375, 0.1193], ["P", 0.625, 0.625, 0.1193], ["P", 0.875, 0.875, 0.1193], ["Ga", 0.0038, 0.9984, 0.0806], ["Ga", 0.2519, 0.2517, 0.0789], ["Ga", 0.0006, 0.5028, 0.0788], ["Ga", 0.2511, 0.7483, 0.0784], ["Ga", 0.5072, 0.9936, 0.0802], ["Ga", 0.7507, 0.2478, 0.0806], ["Ga", 0.4994, 0.4988, 0.0774], ["Ga", 0.7525, 0.7439, 0.0784], ["P", 0.1291, 0.3801, 0.0365], ["P", 0.3874, 0.124, 0.0418], ["P", 0.1236, 0.877, 0.0401], ["P", 0.3713, 0.6233, 0.0345], ["P", 0.6304, 0.3683, 0.0385], ["P", 0.8784, 0.1209, 0.0409], ["P", 0.6315, 0.8708, 0.0371], ["P", 0.8792, 0.6271, 0.0373], ["Ga", 0.9644, 0.2819, 0.0074], ["Ga", 0.2615, 0.997, 0.0057], ["Ga", 0.9972, 0.7672, 0.9952], ["Ga", 0.2095, 0.5366, 0.9912], ["Ga", 0.5388, 0.2106, 0.0013], ["Ga", 0.7732, 0.988, 0.9982], ["Ga", 0.4807, 0.7752, 0.9985], ["Ga", 0.7749, 0.4757, 0.9996], ["La", 0.0378, 0.0197, 0.9226], ["La", 0.9618, 0.7094, 0.6452], ["N", 0.7884, 0.2727, 0.8259], ["N", 0.8694, 0.0923, 0.5046], ["La", 0.7468, 0.7372, 0.9356], ["La", 0.199, 0.9214, 0.4733], ["O", 0.8696, 0.1169, 0.8957], ["N", 0.4749, 0.3858, 0.8131], ["O", 0.6802, 0.5573, 0.9642], ["La", 0.5167, 0.9158, 0.5586], ["N", 0.5681, 0.9781, 0.6839], ["La", 0.2833, 0.7323, 0.9277], ["O", 0.8962, 0.6332, 0.9033], ["N", 0.1687, 0.7065, 0.8268], ["N", 0.7599, 0.4123, 0.7218], ["Lu", 0.8746, 0.2251, 0.5503], ["O", 0.9713, 0.6613, 0.5737], ["O", 0.4076, 0.6186, 0.8796], ["La", 0.5398, 0.752, 0.4675], ["O", 0.5903, 0.9516, 0.4926], ["La", 0.0069, 0.2504, 0.4671], ["O", 0.6355, 0.4179, 0.8935], ["O", 0.0913, 0.8853, 0.6072], ["O", 0.2791, 0.7094, 0.6988], ["O", 0.8143, 0.5501, 0.6368], ["N", 0.9393, 0.1415, 0.6883], ["O", 0.3077, 0.8631, 0.5278], ["O", 0.7535, 0.3789, 0.5469], ["O", 0.4714, 0.119, 0.5458], ["La", 0.9597, 0.7118, 0.8436], ["O", 0.5194, 0.5408, 0.4464], ["O", 0.5089, 0.7288, 0.9461], ["O", 0.5978, 0.095, 0.8798], ["N", 0.8952, 0.1003, 0.5974], ["La", 0.4758, 0.1464, 0.4783], ["N", 0.4427, 0.7972, 0.6131], ["N", 0.6208, 0.2417, 0.6381], ["O", 0.0413, 0.3021, 0.5334], ["O", 0.6516, 0.0979, 0.9745], ["La", 0.262, 0.5121, 0.8369], ["O", 0.2502, 0.0659, 0.674], ["O", 0.4728, 0.2603, 0.9537], ["La", 0.9022, 0.9238, 0.5607], ["O", 0.2759, 0.5271, 0.768], ["N", 0.1458, 0.1171, 0.4303], ["La", 0.7202, 0.2418, 0.9209], ["O", 0.0821, 0.245, 0.9099], ["Lu", 0.6584, 0.4235, 0.8335], ["La", 0.7662, 0.0131, 0.8474], ["O", 0.0601, 0.4527, 0.854], ["La", 0.6984, 0.4337, 0.4753], ["La", 0.9245, 0.3923, 0.6757], ["La", 0.43, 0.1823, 0.8247], ["O", 0.1102, 0.3582, 0.6337], ["O", 0.7325, 0.7814, 0.4465], ["La", 0.0858, 0.4719, 0.5707], ["O", 0.5602, 0.4968, 0.5969], ["O", 0.1376, 0.9234, 0.7572], ["O", 0.8363, 0.8151, 0.691], ["O", 0.3503, 0.3447, 0.4259], ["La", 0.9195, 0.9427, 0.7423], ["N", 0.874, 0.3618, 0.9698], ["O", 0.7344, 0.0046, 0.7753], ["La", 0.494, 0.4942, 0.936], ["Lu", 0.7615, 0.9922, 0.4615], ["N", 0.0464, 0.4938, 0.4531], ["La", 0.1452, 0.6931, 0.7531], ["La", 0.7575, 0.0792, 0.6518], ["N", 0.0318, 0.5687, 0.696], ["N", 0.105, 0.6606, 0.9668], ["Lu", 0.2574, 0.2643, 0.9357], ["O", 0.2123, 0.0918, 0.9637], ["N", 0.6332, 0.1127, 0.4265], ["La", 0.7826, 0.6214, 0.7405], ["La", 0.2338, 0.5147, 0.6717], ["O", 0.7942, 0.6024, 0.5021], ["La", 0.6201, 0.4473, 0.6632], ["La", 0.0787, 0.129, 0.6358], ["La", 0.9461, 0.6925, 0.467], ["O", 0.4049, 0.8985, 0.4239], ["O", 0.2225, 0.7321, 0.4442], ["La", 0.4434, 0.1659, 0.6803], ["O", 0.0002, 0.9243, 0.8581], ["N", 0.4254, 0.1307, 0.7501], ["La", 0.0097, 0.2455, 0.8417], ["O", 0.3645, 0.8882, 0.9783], ["O", 0.6532, 0.5969, 0.7992], ["La", 0.7887, 0.2266, 0.7602], ["O", 0.2164, 0.1469, 0.8129], ["O", 0.5447, 0.3177, 0.5005], ["N", 0.2261, 0.5751, 0.5329], ["N", 0.261, 0.4675, 0.942], ["La", 0.5675, 0.2923, 0.5708], ["O", 0.596, 0.6372, 0.7068], ["O", 0.2061, 0.6385, 0.6158], ["La", 0.5329, 0.9516, 0.752], ["La", 0.6206, 0.7896, 0.657], ["La", 0.2783, 0.851, 0.6511], ["La", 0.2161, 0.92, 0.8313], ["La", 0.2505, 0.5266, 0.4663], ["O", 0.4435, 0.8996, 0.8164], ["La", 0.5406, 0.7307, 0.8414], ["O", 0.5564, 0.7039, 0.5339], ["O", 0.9293, 0.7456, 0.775], ["Lu", 0.1565, 0.7594, 0.5588], ["La", 0.7462, 0.6058, 0.5673], ["La", 0.4053, 0.6203, 0.5745], ["O", 0.9811, 0.1515, 0.7761], ["La", 0.4431, 0.0368, 0.923], ["O", 0.7079, 0.8141, 0.8705], ["O", 0.2602, 0.9163, 0.8983], ["N", 0.923, 0.9039, 0.4261], ["O", 0.7364, 0.8352, 0.5954], ["La", 0.0199, 0.4756, 0.9242], ["N", 0.8876, 0.8892, 0.9677], ["O", 0.4193, 0.3959, 0.69], ["N", 0.8415, 0.3388, 0.4286], ["La", 0.4724, 0.4836, 0.7525], ["O", 0.0474, 0.8313, 0.5117], ["O", 0.3451, 0.1821, 0.8885], ["La", 0.1846, 0.1251, 0.7466]]}, "structure_after_r2scan": {"lattice_angstrom": [[10.9, 0.0, 0.0], [0.0, 10.9, 0.0], [0.0, 0.0, 34.273]], "sites_fractional": [["Ga", 0.0209, 0.0164, 0.3976], ["Ga", 0.233, 0.2322, 0.3982], ["Ga", 0.956, 0.4573, 0.4065], ["Ga", 0.2932, 0.787, 0.3973], ["Ga", 0.5194, 0.0079, 0.3933], ["Ga", 0.7357, 0.2297, 0.3973], ["Ga", 0.4578, 0.4583, 0.4016], ["Ga", 0.8032, 0.8133, 0.3965], ["P", 0.1124, 0.3725, 0.3611], ["P", 0.3754, 0.1255, 0.3576], ["P", 0.1385, 0.8798, 0.3584], ["P", 0.3748, 0.6202, 0.361], ["P", 0.6143, 0.3709, 0.3606], ["P", 0.8788, 0.1249, 0.3568], ["P", 0.6368, 0.8757, 0.3558], ["P", 0.8759, 0.6262, 0.3648], ["Ga", 0.9994, 0.2513, 0.3177], ["Ga", 0.2536, 0.0025, 0.3171], ["Ga", 0.0044, 0.7473, 0.3209], ["Ga", 0.2426, 0.4982, 0.3202], ["Ga", 0.498, 0.2504, 0.3179], ["Ga", 0.755, 0.0038, 0.3164], ["Ga", 0.5027, 0.7458, 0.3189], ["Ga", 0.7466, 0.5032, 0.3217], ["P", 0.125, 0.125, 0.2783], ["P", 0.375, 0.375, 0.2783], ["P", 0.125, 0.625, 0.2783], ["P", 0.375, 0.875, 0.2783], ["P", 0.625, 0.125, 0.2783], ["P", 0.875, 0.375, 0.2783], ["P", 0.625, 0.625, 0.2783], ["P", 0.875, 0.875, 0.2783], ["Ga", 0.0, 0.0, 0.2385], ["Ga", 0.25, 0.25, 0.2385], ["Ga", 0.0, 0.5, 0.2385], ["Ga", 0.25, 0.75, 0.2385], ["Ga", 0.5, 0.0, 0.2385], ["Ga", 0.75, 0.25, 0.2385], ["Ga", 0.5, 0.5, 0.2385], ["Ga", 0.75, 0.75, 0.2385], ["P", 0.125, 0.375, 0.1988], ["P", 0.375, 0.125, 0.1988], ["P", 0.125, 0.875, 0.1988], ["P", 0.375, 0.625, 0.1988], ["P", 0.625, 0.375, 0.1988], ["P", 0.875, 0.125, 0.1988], ["P", 0.625, 0.875, 0.1988], ["P", 0.875, 0.625, 0.1988], ["Ga", 0.0, 0.25, 0.159], ["Ga", 0.25, 0.0, 0.159], ["Ga", 0.0, 0.75, 0.159], ["Ga", 0.25, 0.5, 0.159], ["Ga", 0.5, 0.25, 0.159], ["Ga", 0.75, 0.0, 0.159], ["Ga", 0.5, 0.75, 0.159], ["Ga", 0.75, 0.5, 0.159], ["P", 0.125, 0.125, 0.1193], ["P", 0.375, 0.375, 0.1193], ["P", 0.125, 0.625, 0.1193], ["P", 0.375, 0.875, 0.1193], ["P", 0.625, 0.125, 0.1193], ["P", 0.875, 0.375, 0.1193], ["P", 0.625, 0.625, 0.1193], ["P", 0.875, 0.875, 0.1193], ["Ga", 0.0029, 0.9994, 0.0812], ["Ga", 0.2493, 0.2534, 0.0787], ["Ga", 0.9983, 0.5049, 0.0785], ["Ga", 0.2497, 0.7508, 0.0779], ["Ga", 0.5045, 0.9949, 0.0796], ["Ga", 0.7473, 0.2505, 0.0807], ["Ga", 0.4969, 0.5014, 0.0773], ["Ga", 0.7492, 0.7451, 0.0779], ["P", 0.1251, 0.3817, 0.036], ["P", 0.3811, 0.1233, 0.0416], ["P", 0.1214, 0.8798, 0.04], ["P", 0.3708, 0.6275, 0.0341], ["P", 0.6234, 0.3688, 0.039], ["P", 0.8761, 0.122, 0.0426], ["P", 0.626, 0.8702, 0.036], ["P", 0.8764, 0.6286, 0.0368], ["Ga", 0.9556, 0.2834, 0.0081], ["Ga", 0.2569, 0.9988, 0.0037], ["Ga", 0.995, 0.7726, 0.9949], ["Ga", 0.2124, 0.5398, 0.9926], ["Ga", 0.5307, 0.2102, 0.0012], ["Ga", 0.7719, 0.9906, 0.0001], ["Ga", 0.4744, 0.7783, 0.9944], ["Ga", 0.7647, 0.478, 0.9997], ["La", 0.0308, 0.0353, 0.9208], ["La", 0.9281, 0.7041, 0.6445], ["N", 0.8004, 0.372, 0.8092], ["N", 0.849, 0.1075, 0.504], ["La", 0.74, 0.7463, 0.9377], ["La", 0.1704, 0.9199, 0.4731], ["O", 0.8656, 0.1431, 0.8869], ["N", 0.501, 0.3474, 0.7963], ["O", 0.6678, 0.566, 0.9663], ["La", 0.467, 0.9306, 0.5569], ["N", 0.5705, 0.9915, 0.6903], ["La", 0.2662, 0.7274, 0.9257], ["O", 0.8882, 0.6334, 0.9113], ["N", 0.1501, 0.7055, 0.8283], ["N", 0.7321, 0.3897, 0.7138], ["Lu", 0.8474, 0.2299, 0.5518], ["O", 0.9459, 0.6576, 0.5687], ["O", 0.405, 0.6019, 0.8751], ["La", 0.5371, 0.7483, 0.4696], ["O", 0.5757, 0.9576, 0.4948], ["La", 0.9928, 0.2472, 0.4687], ["O", 0.6225, 0.4004, 0.8919], ["O", 0.0572, 0.8866, 0.6058], ["O", 0.2612, 0.7095, 0.7016], ["O", 0.8028, 0.5318, 0.6329], ["N", 0.9534, 0.1549, 0.6896], ["O", 0.2767, 0.8646, 0.5309], ["O", 0.7232, 0.3801, 0.5454], ["O", 0.4172, 0.128, 0.5405], ["La", 0.9349, 0.6848, 0.848], ["O", 0.507, 0.5418, 0.4465], ["O", 0.4991, 0.7367, 0.9405], ["O", 0.6121, 0.0553, 0.8885], ["N", 0.8619, 0.103, 0.6], ["La", 0.4507, 0.1455, 0.4726], ["N", 0.42, 0.8124, 0.6165], ["N", 0.5807, 0.2384, 0.6336], ["O", 0.0183, 0.2992, 0.5362], ["O", 0.6518, 0.1025, 0.9785], ["La", 0.2378, 0.5141, 0.8367], ["O", 0.2289, 0.0637, 0.6685], ["O", 0.4684, 0.2552, 0.9525], ["La", 0.8741, 0.9232, 0.564], ["O", 0.2521, 0.5327, 0.7698], ["N", 0.1398, 0.118, 0.4311], ["La", 0.7045, 0.229, 0.9232], ["O", 0.078, 0.2582, 0.9107], ["Lu", 0.6328, 0.4427, 0.8317], ["La", 0.773, 0.994, 0.8481], ["O", 0.0413, 0.4818, 0.8595], ["La", 0.6813, 0.4236, 0.4733], ["La", 0.9132, 0.3841, 0.6756], ["La", 0.3705, 0.1893, 0.8138], ["O", 0.1007, 0.3601, 0.632], ["O", 0.7222, 0.7919, 0.4453], ["La", 0.065, 0.4714, 0.5706], ["O", 0.5314, 0.4976, 0.5947], ["O", 0.088, 0.9147, 0.7575], ["O", 0.8109, 0.7879, 0.6961], ["O", 0.3404, 0.3467, 0.4258], ["La", 0.8636, 0.9233, 0.7487], ["N", 0.8594, 0.3581, 0.971], ["O", 0.6801, 0.9828, 0.7831], ["La", 0.4899, 0.4951, 0.9345], ["Lu", 0.7459, 0.9977, 0.4624], ["N", 0.0295, 0.5027, 0.4551], ["La", 0.1124, 0.6887, 0.7527], ["La", 0.7347, 0.112, 0.6571], ["N", 0.0148, 0.5626, 0.6969], ["N", 0.1059, 0.6631, 0.9686], ["Lu", 0.2576, 0.2693, 0.934], ["O", 0.2112, 0.095, 0.9613], ["N", 0.6262, 0.1147, 0.4253], ["La", 0.7598, 0.5948, 0.743], ["La", 0.2139, 0.5149, 0.6715], ["O", 0.7497, 0.6072, 0.4992], ["La", 0.5963, 0.4432, 0.6604], ["La", 0.0628, 0.1311, 0.6315], ["La", 0.92, 0.691, 0.4704], ["O", 0.4087, 0.8969, 0.4229], ["O", 0.2273, 0.7355, 0.4455], ["La", 0.4145, 0.1613, 0.6839], ["O", 0.9815, 0.9121, 0.863], ["N", 0.3624, 0.0937, 0.7494], ["La", 0.9805, 0.2769, 0.8383], ["O", 0.3544, 0.8876, 0.9756], ["O", 0.5994, 0.613, 0.7976], ["La", 0.735, 0.2383, 0.765], ["O", 0.1638, 0.2416, 0.8015], ["O", 0.5237, 0.3115, 0.497], ["N", 0.2112, 0.5749, 0.5338], ["N", 0.263, 0.4727, 0.9432], ["La", 0.5292, 0.2942, 0.567], ["O", 0.5799, 0.6301, 0.7052], ["O", 0.1777, 0.6476, 0.6175], ["La", 0.4886, 0.9319, 0.7543], ["La", 0.6025, 0.7986, 0.6604], ["La", 0.2462, 0.848, 0.652], ["La", 0.1822, 0.908, 0.8302], ["La", 0.237, 0.5288, 0.4668], ["O", 0.4066, 0.9047, 0.821], ["La", 0.5248, 0.7511, 0.846], ["O", 0.5326, 0.7183, 0.5372], ["O", 0.8939, 0.7298, 0.7784], ["Lu", 0.1274, 0.7585, 0.5589], ["La", 0.7212, 0.6007, 0.5667], ["La", 0.3831, 0.6329, 0.5761], ["O", 0.9141, 0.118, 0.7855], ["La", 0.4219, 0.0289, 0.9184], ["O", 0.7205, 0.7913, 0.8688], ["O", 0.2421, 0.9155, 0.8969], ["N", 0.9194, 0.9082, 0.4275], ["O", 0.7445, 0.8076, 0.6055], ["La", 0.0123, 0.4747, 0.9299], ["N", 0.8874, 0.8991, 0.9678], ["O", 0.3972, 0.394, 0.6907], ["N", 0.8372, 0.3386, 0.4278], ["La", 0.4489, 0.4971, 0.7505], ["O", 0.019, 0.8374, 0.5129], ["O", 0.3353, 0.1849, 0.884], ["La", 0.118, 0.1201, 0.7429]]}, "definitions": "The barrier for holes is the channel's valence edge less the insulator's, and that for electrons is the insulator's conduction edge less the channel's. By our own rule, the glass's valence edge passes over one filled level for every 20 anions, which in oxides usually puts it 0.2 to 0.7 eV under the highest, and with nitrogen can put it further. Its conduction edge passes over up to as many empty levels that are spread over fewer than ten atoms.", "run_times": ["r²SCAN and HSE06 on the channel's crystal in our DFT code (8 atoms): 15 s on 16 vCPUs (AMD EPYC).", "melt, quench and vibrations of the glass with PET-MAD, 6 runs (92 atoms): 1,698 to 2,398 s each on 4 vCPUs (AMD EPYC).", "r²SCAN relaxation of the glass in our DFT code, 6 runs (92 atoms): 297 to 1,045 s each on 16 vCPUs (AMD EPYC).", "levels of the glass in our DFT code, once with HSE06 and twice with dielectric-dependent PBE0, 6 runs (92 atoms): 598 to 1,269 s each on 16 vCPUs (AMD EPYC, Intel Xeon).", "melt and quench of the insulator on the channel with PET-MAD, 10 runs (209 atoms): 446 to 1,494 s each on 16 vCPUs (AMD EPYC, Intel Xeon).", "r²SCAN relaxation of the stack in our DFT code, 10 runs (209 atoms): 234 to 808 s each on 16 vCPUs (AMD EPYC, Intel Xeon)."]}